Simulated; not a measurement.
{"formula": "Gd2Mo3O12", "space_group": "P-42_1m", "property": "Raman spectrum", "method": {"name": "harmonic modes at Γ, from force constants by displacements in r²SCAN, and Born charges and Raman tensors by perturbation theory in PBEsol, with Placzek's formula for a powder's areas at 532 nm and 300 K, off resonance", "program": "The DFT code, with our own scripts for the modes, their symmetries and their areas", "known_error": "In our tests on 11 magnets with a gap, ten of them with a U, half of 62 measured Raman lines were met within 1.2%, and nine in ten within 3.8%."}, "notes": ["Strongest means of largest area. Widths aren't calculated, and a narrow line may stand taller.", "At third order the DFT code takes a magnet only in a GGA without a U, whose gap is usually far too narrow, and the response may then be several times too large. So the lines' areas, the permittivity and any longitudinal frequency are unsettled, and nothing that rests on them counts as a value.", "Only a few kinds of bond are examined in naming a mode's motion, so it may also stretch others.", "The magnetic order has less symmetry than the atoms, and the modes are averaged over its domains, so any splitting that it causes is left out.", "Scattering by magnons is left out.", "The remaining notes are on the crystal's structure and ground state.", "A real form can lie above another if it is made at high pressure or temperature. DFT can also misrank two forms, as r²SCAN puts rutile above anatase, and hcp Co above bcc.", "In a wide-gap oxide of Ti, V, Nb, Ta, Mo or W, the gap in r²SCAN is typically 0 to 15% below the measured edge of absorption, by our tests.", "r²SCAN can choose the wrong magnetic order, or give one to a crystal that really has none."], "caution": "Some of these results are doubtful; see the notes after them.", "values": {"lines_allowed_by_symmetry": 64, "strongest_line_cm-1": null, "strongest_line_percent_of_area": null, "strongest_line_efficiency_1e-9_per_cm_per_sr": null, "total_efficiency_1e-9_per_cm_per_sr": null, "lines": [{"frequency_cm-1": 36, "symmetry": "E", "area_percent_of_strongest": null, "kinetic_energy_and_motion": "O 69%, Gd 18%; turns MoO₄ groups"}, {"frequency_cm-1": 52, "symmetry": "E", "area_percent_of_strongest": null, "kinetic_energy_and_motion": "Gd 47%, Mo 29%, O 23%"}, {"frequency_cm-1": 57, "symmetry": "B1", "area_percent_of_strongest": null, "kinetic_energy_and_motion": "Gd 55%, Mo 25%, O 20%"}, {"frequency_cm-1": 85, "symmetry": "B1", "area_percent_of_strongest": null, "kinetic_energy_and_motion": "O 66%, Mo 31%; shifts MoO₄ groups"}, {"frequency_cm-1": 89, "symmetry": "E", "area_percent_of_strongest": null, "kinetic_energy_and_motion": "Mo 49%, O 49%; shifts MoO₄ groups"}, {"frequency_cm-1": 92, "symmetry": "B2", "area_percent_of_strongest": null, "kinetic_energy_and_motion": "O 66%, Mo 26%"}, {"frequency_cm-1": 94, "symmetry": "E", "area_percent_of_strongest": null, "kinetic_energy_and_motion": "Mo 37%, O 35%, Gd 29%; shifts MoO₄ groups"}, {"frequency_cm-1": 98, "symmetry": "A1", "area_percent_of_strongest": null, "kinetic_energy_and_motion": "Gd 57%, Mo 26%, O 17%"}, {"frequency_cm-1": 113, "symmetry": "E", "area_percent_of_strongest": null, "kinetic_energy_and_motion": "O 54%, Mo 39%; shifts MoO₄ groups"}, {"frequency_cm-1": 115, "symmetry": "B2", "area_percent_of_strongest": null, "kinetic_energy_and_motion": "Gd 76%, O 20%"}, {"frequency_cm-1": 116, "symmetry": "B1", "area_percent_of_strongest": null, "kinetic_energy_and_motion": "O 75%, Mo 19%; turns MoO₄ groups"}, {"frequency_cm-1": 132, "symmetry": "E", "area_percent_of_strongest": null, "kinetic_energy_and_motion": "O 63%, Gd 22%"}, {"frequency_cm-1": 134, "symmetry": "A1", "area_percent_of_strongest": null, "kinetic_energy_and_motion": "Mo 49%, O 29%, Gd 21%; shifts MoO₄ groups"}, {"frequency_cm-1": 140, "symmetry": "E", "area_percent_of_strongest": null, "kinetic_energy_and_motion": "O 52%, Gd 30%, Mo 18%"}, {"frequency_cm-1": 144, "symmetry": "E", "area_percent_of_strongest": null, "kinetic_energy_and_motion": "O 52%, Gd 24%, Mo 24%"}, {"frequency_cm-1": 144, "symmetry": "A1", "area_percent_of_strongest": null, "kinetic_energy_and_motion": "Gd 58%, O 31%"}, {"frequency_cm-1": 159, "symmetry": "B2", "area_percent_of_strongest": null, "kinetic_energy_and_motion": "Mo 51%, O 30%, Gd 19%; shifts MoO₄ groups"}, {"frequency_cm-1": 160, "symmetry": "E", "area_percent_of_strongest": null, "kinetic_energy_and_motion": "O 70%, Gd 20%; turns MoO₄ groups"}, {"frequency_cm-1": 160, "symmetry": "A1", "area_percent_of_strongest": null, "kinetic_energy_and_motion": "O 36%, Gd 35%, Mo 29%"}, {"frequency_cm-1": 170, "symmetry": "B1", "area_percent_of_strongest": null, "kinetic_energy_and_motion": "O 56%, Mo 32%"}, {"frequency_cm-1": 181, "symmetry": "E", "area_percent_of_strongest": null, "kinetic_energy_and_motion": "O 56%, Gd 27%, Mo 17%"}, {"frequency_cm-1": 184, "symmetry": "B2", "area_percent_of_strongest": null, "kinetic_energy_and_motion": "Mo 39%, Gd 35%, O 27%"}, {"frequency_cm-1": 189, "symmetry": "A1", "area_percent_of_strongest": null, "kinetic_energy_and_motion": "O 81%; turns MoO₄ groups"}, {"frequency_cm-1": 197, "symmetry": "B1", "area_percent_of_strongest": null, "kinetic_energy_and_motion": "O 62%, Gd 22%, Mo 16%; stretches Gd–O"}, {"frequency_cm-1": 198, "symmetry": "E", "area_percent_of_strongest": null, "kinetic_energy_and_motion": "O 70%, Gd 23%; turns MoO₄ groups"}, {"frequency_cm-1": 199, "symmetry": "B2", "area_percent_of_strongest": null, "kinetic_energy_and_motion": "O 41%, Mo 39%, Gd 20%; shifts MoO₄ groups"}, {"frequency_cm-1": 228, "symmetry": "E", "area_percent_of_strongest": null, "kinetic_energy_and_motion": "O 83%; turns MoO₄ groups"}, {"frequency_cm-1": 230, "symmetry": "A1", "area_percent_of_strongest": null, "kinetic_energy_and_motion": "O 87%; turns MoO₄ groups"}, {"frequency_cm-1": 277, "symmetry": "E", "area_percent_of_strongest": null, "kinetic_energy_and_motion": "O 88%; bends MoO₄ groups"}, {"frequency_cm-1": 279, "symmetry": "B1", "area_percent_of_strongest": null, "kinetic_energy_and_motion": "O 85%; bends MoO₄ groups"}, {"frequency_cm-1": 294, "symmetry": "E", "area_percent_of_strongest": null, "kinetic_energy_and_motion": "O 87%; bends MoO₄ groups"}, {"frequency_cm-1": 299, "symmetry": "A1", "area_percent_of_strongest": null, "kinetic_energy_and_motion": "O 94%; bends MoO₄ groups"}, {"frequency_cm-1": 300, "symmetry": "B1", "area_percent_of_strongest": null, "kinetic_energy_and_motion": "O 87%; bends MoO₄ groups"}, {"frequency_cm-1": 311, "symmetry": "E", "area_percent_of_strongest": null, "kinetic_energy_and_motion": "O 78%, Mo 22%; bends MoO₄ groups"}, {"frequency_cm-1": 314, "symmetry": "B2", "area_percent_of_strongest": null, "kinetic_energy_and_motion": "O 81%, Mo 19%; bends MoO₄ groups"}, {"frequency_cm-1": 318, "symmetry": "A1", "area_percent_of_strongest": null, "kinetic_energy_and_motion": "O 88%; bends MoO₄ groups"}, {"frequency_cm-1": 326, "symmetry": "B2", "area_percent_of_strongest": null, "kinetic_energy_and_motion": "O 91%; bends MoO₄ groups"}, {"frequency_cm-1": 327, "symmetry": "B1", "area_percent_of_strongest": null, "kinetic_energy_and_motion": "O 98%; bends MoO₄ groups"}, {"frequency_cm-1": 327, "symmetry": "E", "area_percent_of_strongest": null, "kinetic_energy_and_motion": "O 94%; bends MoO₄ groups"}, {"frequency_cm-1": 330, "symmetry": "B2", "area_percent_of_strongest": null, "kinetic_energy_and_motion": "O 96%; bends MoO₄ groups"}, {"frequency_cm-1": 349, "symmetry": "E", "area_percent_of_strongest": null, "kinetic_energy_and_motion": "O 83%, Mo 15%; bends MoO₄ groups"}, {"frequency_cm-1": 353, "symmetry": "A1", "area_percent_of_strongest": null, "kinetic_energy_and_motion": "O 85%; bends MoO₄ groups"}, {"frequency_cm-1": 355, "symmetry": "E", "area_percent_of_strongest": null, "kinetic_energy_and_motion": "O 84%; bends MoO₄ groups"}, {"frequency_cm-1": 358, "symmetry": "B2", "area_percent_of_strongest": null, "kinetic_energy_and_motion": "O 94%; bends MoO₄ groups"}, {"frequency_cm-1": 362, "symmetry": "A1", "area_percent_of_strongest": null, "kinetic_energy_and_motion": "O 93%; bends MoO₄ groups"}, {"frequency_cm-1": 364, "symmetry": "B2", "area_percent_of_strongest": null, "kinetic_energy_and_motion": "O 85%; bends MoO₄ groups"}, {"frequency_cm-1": 372, "symmetry": "B1", "area_percent_of_strongest": null, "kinetic_energy_and_motion": "O 94%; bends MoO₄ groups"}, {"frequency_cm-1": 398, "symmetry": "E", "area_percent_of_strongest": null, "kinetic_energy_and_motion": "O 87%; bends MoO₄ groups"}, {"frequency_cm-1": 746, "symmetry": "E", "area_percent_of_strongest": null, "kinetic_energy_and_motion": "O 78%, Mo 22%; stretches Mo–O antisymmetrically"}, {"frequency_cm-1": 808, "symmetry": "A1", "area_percent_of_strongest": null, "kinetic_energy_and_motion": "O 81%, Mo 19%; stretches Mo–O antisymmetrically"}, {"frequency_cm-1": 808, "symmetry": "B1", "area_percent_of_strongest": null, "kinetic_energy_and_motion": "O 79%, Mo 21%; stretches Mo–O antisymmetrically"}, {"frequency_cm-1": 816, "symmetry": "B2", "area_percent_of_strongest": null, "kinetic_energy_and_motion": "O 81%, Mo 19%; stretches Mo–O antisymmetrically"}, {"frequency_cm-1": 822, "symmetry": "E", "area_percent_of_strongest": null, "kinetic_energy_and_motion": "O 79%, Mo 21%; stretches Mo–O antisymmetrically"}, {"frequency_cm-1": 842, "symmetry": "E", "area_percent_of_strongest": null, "kinetic_energy_and_motion": "O 79%, Mo 21%; stretches Mo–O antisymmetrically"}, {"frequency_cm-1": 848, "symmetry": "E", "area_percent_of_strongest": null, "kinetic_energy_and_motion": "O 79%, Mo 21%; stretches Mo–O antisymmetrically"}, {"frequency_cm-1": 848, "symmetry": "B2", "area_percent_of_strongest": null, "kinetic_energy_and_motion": "O 80%, Mo 20%; stretches Mo–O antisymmetrically"}, {"frequency_cm-1": 854, "symmetry": "B1", "area_percent_of_strongest": null, "kinetic_energy_and_motion": "O 78%, Mo 22%; stretches Mo–O antisymmetrically"}, {"frequency_cm-1": 857, "symmetry": "A1", "area_percent_of_strongest": null, "kinetic_energy_and_motion": "O 79%, Mo 21%; stretches Mo–O antisymmetrically"}, {"frequency_cm-1": 929, "symmetry": "E", "area_percent_of_strongest": null, "kinetic_energy_and_motion": "O 85%, Mo 15%; stretches Mo–O antisymmetrically"}, {"frequency_cm-1": 956, "symmetry": "B2", "area_percent_of_strongest": null, "kinetic_energy_and_motion": "O 99%; stretches Mo–O symmetrically"}, {"frequency_cm-1": 959, "symmetry": "E", "area_percent_of_strongest": null, "kinetic_energy_and_motion": "O 98%; stretches Mo–O"}, {"frequency_cm-1": 962, "symmetry": "A1", "area_percent_of_strongest": null, "kinetic_energy_and_motion": "O 99%; stretches Mo–O symmetrically"}, {"frequency_cm-1": 974, "symmetry": "A1", "area_percent_of_strongest": null, "kinetic_energy_and_motion": "O 100%; stretches Mo–O symmetrically"}, {"frequency_cm-1": 991, "symmetry": "B2", "area_percent_of_strongest": null, "kinetic_energy_and_motion": "O 84%, Mo 16%; stretches Mo–O antisymmetrically"}], "optical_modes_by_where_symmetry_allows_them": {"Raman": "14A1 + 11B1", "Raman and infrared": "14B2 + 25E", "neither Raman nor infrared": "10A2"}, "mean_electronic_permittivity_in_PBEsol": null}, "structure": {"cell": {"a": 7.437, "c": 10.67}, "sites": [["Gd", "4e", 0.1875, 0.6875, 0.2615], ["Mo", "2a", 0, 0, 0], ["Mo", "4e", 0.2076, 0.7076, 0.6445], ["O", "4e", 0.1952, 0.6952, 0.4807], ["O", "4e", 0.3726, 0.8726, 0.6899], ["O", "8f", 0.0019, 0.2255, 0.7038], ["O", "8f", 0.0404, 0.8113, 0.0958]], "relaxed_in": "r²SCAN", "starting_structure": "a calculated one from the Materials Project"}, "ground_state": {"method": "r²SCAN", "program": "dft", "energy_above_hull_meV_per_atom": 10, "magnetic_order": "antiferromagnetic", "kind_of_order_is_decided_in_this_method": false}, "notes_on_the_results": {"notes": ["Its lines under 50 cm⁻¹ aren't counted among the strongest, in the shares or in the efficiencies. They lie close to the laser's own line, and their areas go nearly as the inverse square of an unsure frequency. As calculated, and in percent of the strongest line above 50 cm⁻¹, the area is under 1 at 36 cm⁻¹.", "By the unsettled areas, the line of largest area above 50 cm⁻¹, at 974 cm⁻¹ and of symmetry A1, has an efficiency of 235 × 10⁻⁹ per cm and steradian, and 18% of the area of all the transverse lines above 50 cm⁻¹. Together, they have 1277 × 10⁻⁹ per cm and steradian.", "In the vibration at 974 cm⁻¹, with the largest move of an atom taken as 0.1 Å, the first-order changes of length include +0.03 to +0.10 Å for Mo–O (1.75 to 1.80 Å long, and changing most at 1.76) and −0.09 to −0.02 Å for Gd–O (2.27 to 2.44 Å long, and changing most at 2.27).", "Polar modes are given at their transverse frequencies, with only the Raman area that is scattered within about 15 cm⁻¹ of those. Their longitudinal and oblique waves scatter at other frequencies, up to 997 cm⁻¹, and are left out of the lines, the total and the shares.", "Its harmonic spectrum, by frozen waves, has a mode of 41i cm⁻¹ at A, so the crystal may distort at 0 K, and all of this is for the undistorted structure.", "The remaining notes are on the crystal's structure and ground state.", "The crystal lies 10 meV per atom above another structure of this formula, a measured one (COD 4002087) in space group C2/c.", "The magnetic order is undecided, since the lowest states are too close to rank with confidence."]}, "run_times": {"this_property": ["r²SCAN finite-difference Γ-point phonons with their ground state (34 atoms, 3×3×3 k-mesh, spin-polarised): 72 min on 16 vCPUs (AMD EPYC).", "PBEsol single point, 3 runs (34 atoms, spin-polarised): from 27 s (3×3×3 k-mesh) to 46 s (64 k-points) on 16 vCPUs (AMD EPYC), summing to 1.7 min.", "PBEsol DFPT Raman tensors and χ⁽²⁾ with their ground state (34 atoms, 18 k-points, 32-point k-mesh for the field's response in a reduced basis, spin-polarised): 34 min on 16 vCPUs (AMD EPYC).", "PBEsol DFPT permittivity and Born charges with their ground state (34 atoms, 3×3×3 k-mesh, 4×4×4 k-mesh for the field's response in a reduced basis, spin-polarised): 9.7 min on 16 vCPUs (AMD EPYC).", "PBEsol single point with band energies, 2 runs (34 atoms, 64 k-points, spin-polarised): 73 s (bands at 35 k-points) and 1.9 min (bands at 53 k-points) on 16 vCPUs (AMD EPYC).", "Together these used 32 vCPU-hours."]}}